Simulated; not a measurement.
{"formula": "Cu2InGaTe2Se2", "space_group": "C2", "property": "surface energy and band edges", "of": {"face": "(1 1 -1)", "terminations": ["Cu, with Te at 0.50 Å beneath it as cut", "Se, with Ga at 0.79 Å beneath it as cut"]}, "method": {"name": "r²SCAN+rVV10 on a slab, with HSE06 for the band edges that are marked so", "program": "dft", "known_error": "In our tests on ten faces, ionisation energies were on average 0.4 eV off in HSE06 and 0.8 in r²SCAN, and up to 1.1 and 1.7 too low (MgO), and seven faces' affinities 0.3 and 0.4 eV off on average, and up to 0.9 and 1.2; the surface energy is untested."}, "notes": ["The cut breaks 5.2 Cu–Se (2.41 to 2.45 Å), 2.6 Cu–Te (2.56 Å) and 2.6 Ga–Te (2.61 Å) bonds per nm², for the two new faces together.", "The slab's two sides differ, so its energy and stress are their means, and any pair of numbers is in the order of the terminations.", "The slab is bare and stoichiometric. A learned potential (PET-OMat) chose its cut and starting positions, from which r²SCAN+rVV10 relaxed it, with its middle held. A reconstruction may have been missed.", "The remaining notes are on the crystal's structure and ground state.", "r²SCAN+rVV10 puts Cu's and Ag's filled d levels too high, so such a compound's gap is typically 0.6 to 1.1 eV too narrow, and can close.", "With spin–orbit coupling a gap in r²SCAN+rVV10 is usually too narrow, so it needn't be nearer the real one than the gap without."], "caution": "Some of these results are doubtful; see the notes after them.", "structure": {"cell": {"a": 8.336, "b": 11.744, "c": 5.893, "beta": 134.89}, "sites": [["Cu", "2a", 0, 0, 0], ["Cu", "2b", 0, 0.2748, 0.5], ["In", "2a", 0, 0.5055, 0], ["Ga", "2b", 0, 0.769, 0.5], ["Te", "4c", 0.2236, 0.1433, 0.9858], ["Se", "4c", 0.2354, 0.8826, 0.4725]], "relaxed_in": "r²SCAN+rVV10", "starting_structure": "a calculated one from the Materials Project", "slab": {"atoms": 32, "thickness_A": 21.1, "surface_cell": {"a": 5.91, "b": 7.2, "gamma": 114.2}}}, "values": {"mean_surface_energy_J_per_m2": 0.49, "ionisation_energy_eV": [4.85, 5.04], "electron_affinity_eV": [4.5, 4.69], "ionisation_energy_hse06_eV": [5.25, 5.42], "electron_affinity_hse06_eV": [4.28, 4.44], "mean_tensile_surface_stress_averaged_over_directions_N_per_m": 0.4, "outer_atoms_move_out_from_slab_middle_A": [{"Cu": -0.96}, {"Se": -0.26}]}, "ground_state": {"method": "r²SCAN+rVV10", "program": "dft", "energy_above_hull_meV_per_atom": 34, "magnetic_order": "none"}, "notes_on_the_results": {"notes": ["Relaxing moves Cu atoms by up to 1.2 Å, so the values are of a face that has rearranged, and may no longer end as it was cut.", "The values leave out spin–orbit coupling, which takes the crystal's gap from 0.35 to 0.24 eV, and can move both band edges.", "Another cut of this face gives 0.52 J/m², as the mean of its two sides."]}, "run_times": {"this_property": ["The learned potential PET-OMat, first guess at the structure, which DFT may not use (8 atoms): 9 s on 4 vCPUs (AMD EPYC).", "The learned potential PET-OMat, screening and relaxations of candidate slabs, 3 runs (at most 128 atoms): from 56 s (1 face) to 7.4 min (14 faces) on 16 vCPUs (AMD EPYC), summing to 9.6 min.", "r²SCAN+rVV10 single point, 12 runs: from 19 s (8 atoms, 140 k-points) to 14 min (40 atoms, 16 k-points, cell with vacuum) on 4 vCPUs, summing to 34 min.", "r²SCAN+rVV10 single point, 2 runs (24 atoms, 20 k-points, cell with vacuum): 32 to 34 s each on 16 vCPUs (AMD EPYC).", "r²SCAN+rVV10 relaxation in a fixed cell, 4 runs (16 k-points, cell with vacuum): from 32 s (24 atoms, 5 steps) to 72 s (40 atoms, 6 steps) on 16 vCPUs (AMD EPYC), summing to 3.0 min.", "r²SCAN+rVV10 relaxation in a fixed cell, 2 runs (24 atoms, 16 k-points, cell with vacuum, 6 steps): 5 s each on one H100 GPU.", "r²SCAN+rVV10 single point with band energies (40 atoms, 16 k-points, bands at 20 k-points, cell with vacuum): 2.0 min on 16 vCPUs (AMD EPYC).", "r²SCAN+rVV10 single point with band energies (8 atoms, 112 k-points, bands at 1 k-point): 21 s on 4 vCPUs (AMD EPYC).", "HSE06 single point with band energies (8 atoms, 75 k-points, bands at 2 k-points): 37 s on 16 vCPUs (AMD EPYC).", "HSE06 single point (8 atoms, 75 k-points): 62 s on 16 vCPUs (AMD EPYC).", "r²SCAN+rVV10 single point with band energies (8 atoms, 75 k-points, bands at 1 k-point): 11 s on 4 vCPUs (AMD EPYC).", "r²SCAN+rVV10 single point with band energies, 4 runs (32 atoms, 20 k-points, bands at 29 k-points, cell with vacuum): 73 to 93 s each on 16 vCPUs (AMD EPYC), summing to 5.3 min.", "r²SCAN+rVV10 single point, 9 runs (cell with vacuum): from 12 s (24 atoms, 9 k-points) to 41 s (32 atoms, 20 k-points) on 16 vCPUs (AMD EPYC), summing to 3.5 min.", "HSE06 single point, 5 runs (24 atoms, 9 k-points, cell with vacuum): 65 s to 1.8 min each on 16 vCPUs (AMD EPYC), summing to 6.9 min.", "r²SCAN+rVV10 relaxation in a fixed cell, 4 runs (32 atoms, 16 k-points, cell with vacuum): from 48 s (5 steps) to 71 s (7 steps) on 16 vCPUs (AMD EPYC), summing to 4.1 min.", "Together these used 12 vCPU-hours and 11 s of an H100.", "These runs were for 5 cuts of its faces together."]}}